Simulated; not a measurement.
{"formula": "SrCuCr2O8", "space_group": "P-1", "property": "relaxed structure and formation energy", "method": {"name": "r²SCAN", "program": "dft", "known_error": "On oxides and halides in our tests, it missed measured formation enthalpies by 0.07 eV per atom and volumes by 1% on average. Its competing phases and elements may have used any of our builds. Put on one zero, their energies agreed within 0.13 meV per atom in nine of ten, but about one magnetic run in fifty ended in another state."}, "notes": ["A learned potential took the relaxation's first steps, and DFT finished it. No distortion of lower symmetry was looked for, except any that an order of spins or orbitals brings, so the crystal may be unstable against one.", "The hull is built from a list of measured and predicted phases of these elements, in the same method. Most of those were relaxed by a learned potential and then loosely by DFT, which in a few left the potential's cell as it was.", "In our tests the cohesive energies of 22 transition metals missed by 0.4 eV per atom on average, and a compound carries its elements' errors in proportion.", "A label such as O1 counts that element's sites, in the structure's order.", "Our list of phases has no other structure of this formula, so none was compared.", "r²SCAN can choose the wrong magnetic order, or give one to a crystal that really has none."], "caution": "Some of these results are doubtful; see the notes after them.", "structure": {"cell": {"a": 4.864, "b": 4.884, "c": 7.579, "alpha": 71.27, "beta": 87.77, "gamma": 62.12}, "sites": [["Sr", "1a", 0, 0, 0], ["Cu", "1f", 0.5, 0, 0.5], ["Cr", "2i", 0.2613, 0.4904, 0.7384], ["O", "2i", 0.0738, 0.4805, 0.3124], ["O", "2i", 0.2428, 0.8586, 0.6689], ["O", "2i", 0.3343, 0.3432, 0.9685], ["O", "2i", 0.4549, 0.7819, 0.3385]], "relaxed_in": "r²SCAN", "before_relaxation": {"source": "a calculated one from the Alexandria database", "space_group": "R-3", "cell": {"a": 4.981, "c": 21.626}, "sites": [["Sr", "3a", 0, 0, 0], ["Cu", "3b", 0, 0, 0.5], ["Cr", "6c", 0, 0, 0.2453], ["O", "6c", 0, 0, 0.3224], ["O", "18f", 0.008, 0.3498, 0.8897]]}}, "values": {"formation_energy_eV_per_atom": -1.939, "energy_above_hull_meV_per_atom": 61, "cohesive_energy_eV_per_atom": 4.89, "band_gap_eV": 0.95, "gap_is_direct": false, "least_direct_gap_eV": 0.99, "density_g_per_cm3": 4.26, "volume_Å3_per_atom": 12.45, "magnetic_order": "ferromagnetic", "kind_of_order_is_decided_in_this_method": false, "net_moment_μB_per_formula_unit": 1.0, "dimensions_of_bonding": 3, "is_polar": false, "nearest_neighbours_Å": {"Cr–O": 1.62, "Cu–O": 1.94, "Sr–O": 2.74}, "neighbours": {"Sr": "12 O at 2.74 to 3.02 Å [SrO₁₂ cuboctahedron]", "Cu": "6 O (2 at 1.94, 2 at 1.95 and 2 at 2.32 Å) [CuO₆ octahedron, uneven bonds, angles 86 to 94°]", "Cr": "4 O at 1.62 to 1.66 Å [CrO₄ tetrahedron, angles 106 to 114°]", "O1": "1 Cr at 1.62 Å, 1 Cu at 2.32 Å (Cr–O–Cu 124°) and 1 Sr at 2.74 Å", "O2 and O4": "1 Cr at 1.65 to 1.66 Å, 1 Cu at 1.94 to 1.95 Å (Cr–O–Cu 127°) and 1 Sr at 2.88 to 3.02 Å", "O3": "1 Cr at 1.64 Å and 3 Sr (1 at 2.79, 1 at 2.84 and 1 at 2.93 Å)"}, "shortest_distances_of_other_pairs_Å": {"Cu–Cr": 3.22, "Sr–Cr": 3.3}, "lowest_mixture_of_other_formulas": [{"formula": "SrCrO4", "space_group": "P2_1/c", "share_of_atoms": 0.5, "formation_energy_eV_per_atom": -2.553, "structure_is_from": "the Materials Project"}, {"formula": "CuCrO4", "space_group": "C2/c", "share_of_atoms": 0.5, "formation_energy_eV_per_atom": -1.447, "structure_is_from": "our own calculations"}], "energy_above_that_mixture_meV_per_atom": 61}, "notes_on_the_results": {"notes": ["Opposed spins lay about as low or lower in the rougher runs, and that order may not have been relaxed in the structure by which parallel spins then gained, so the kind of order isn't decided.", "The crystal's relaxation began in space group R-3 with 12 atoms in the primitive cell, and didn't keep that symmetry.", "Through its 12 O, Sr shares edges with 6 Sr and 6 Cr, and corners with 6 Cu. Through its 6 O, Cu shares corners with 6 Sr and 6 Cr. Through its 4 O, Cr shares edges with 3 Sr, and corners with 3 Cu.", "The formation energy is relative to fcc Sr (ferromagnetic in r²SCAN, unlike the real metal; the moments lower that metal by about 8 meV per Sr atom), fcc Cu, antiferromagnetic bcc Cr and O₂ molecules.", "The starting structure's symmetry leaves electrons in a partly filled degenerate level, so strains that split it were tried too, and led to this state.", "The band gap is indirect, from the zone-boundary point k = (0.5, 0, 0) to a point near k = (−0.19, 0.08, 0.16). Both edges of the gap belong to the minority spin. The least direct gap within one spin lies at the zone-boundary point k = (0.5, 0, 0). Here k is in the reciprocal axes of the conventional cell.", "Without a U, the gap in r²SCAN of a compound with moments on an open d shell can be several times too narrow."]}, "run_times": {"relaxation_and_ground_state": ["The learned potential PET-OMat, first guess at the structure, which DFT may not use (12 atoms): 11 s on 4 vCPUs (AMD EPYC).", "r²SCAN single point, 9 runs (12 atoms): from 7 s (196 k-points, light settings) to 19 s (196 k-points, spin-polarised, light settings) on 4 vCPUs (AMD EPYC), summing to 1.9 min.", "r²SCAN single point, 27 runs (spin-polarised): from 8 s (24 atoms, 98 k-points, light settings) to 26 s (24 atoms, 144 k-points) on 16 vCPUs (AMD EPYC), summing to 6.4 min.", "r²SCAN relaxation, 3 runs (spin-polarised): from 12 s (12 atoms, 256 k-points, 6 steps) to 65 s (24 atoms, 72 k-points, 12 steps) on 16 vCPUs, summing to 2.0 min.", "r²SCAN single point with band energies, 2 runs (12 atoms, 288 k-points, spin-polarised): 20 s (bands at 22 k-points) and 27 s (bands at 434 k-points) on 16 vCPUs (AMD EPYC).", "Together these used 2.6 vCPU-hours."]}}